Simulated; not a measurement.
{"formula": "C13H17N3O", "space_group": "P2_1", "property": "relaxed structure and formation energy", "method": {"name": "r²SCAN+rVV10", "program": "dft", "known_error": "On molecular and organic crystals with hydrogen in our tests, none with a Hubbard U, it put 14 formation energies 0.1 eV per atom below their measured enthalpies, and made volumes 5% too small, on average. Its competing phases and elements may have used any of our builds. Put on one zero, their energies agreed within 0.13 meV per atom in nine of ten, but about one magnetic run in fifty ended in another state."}, "notes": ["The hull is built from a list of measured and predicted phases of these elements, in the same method. Most of those were relaxed by a learned potential and then loosely by DFT, which in a few left the potential's cell as it was.", "The formation energy leaves out zero-point energy, which matters with so much hydrogen.", "The cohesive energy is relative to free atoms, and not to free molecules.", "An organic compound can lie far above the hull and still keep, since its bonds change only over high barriers.", "The groups are judged by their atoms' distances, and leave out bonds to metals.", "A label such as C1 counts that element's sites, in the structure's order.", "The formation energy is relative to graphite, H₂ molecules, O₂ molecules and N₂ molecules.", "Our list of phases has no other structure of this formula, so none was compared.", "In a crystal of molecules, the gap in r²SCAN+rVV10 was typically 35 to 45% narrower than by G₀W₀ in our tests."], "structure": {"cell": {"a": 6.316, "b": 8.515, "c": 10.793, "beta": 93.47}, "sites": [["C", "2a", 0.0432, 0.0036, 0.3395], ["C", "2a", 0.1066, 0.3967, 0.8504], ["C", "2a", 0.14, 0.3058, 0.0348], ["C", "2a", 0.1345, 0.4513, 0.7305], ["C", "2a", 0.0994, 0.8908, 0.1055], ["C", "2a", 0.2439, 0.5613, 0.3507], ["C", "2a", 0.246, 1, 0.2927], ["C", "2a", 0.237, 0.8006, 0.9016], ["C", "2a", 0.2787, 0.942, 0.1751], ["C", "2a", 0.3224, 0.9545, 0.8531], ["C", "2a", 0.4039, 0.5768, 0.2526], ["C", "2a", 0.3882, 0.8765, 0.6431], ["C", "2a", 0.4426, 0.3648, 0.45], ["H", "2a", 0.0236, 0.0481, 0.4322], ["H", "2a", 0.122, 0.4744, 0.321], ["H", "2a", 0.2043, 0.2614, 0.1232], ["H", "2a", 0.167, 0.674, 0.3658], ["H", "2a", 0.1663, 0.7279, 0.827], ["H", "2a", 0.1891, 0.0271, 0.8142], ["H", "2a", 0.2896, 0.4549, 0.693], ["H", "2a", 0.2639, 0.959, 0.6067], ["H", "2a", 0.3222, 0.608, 0.1637], ["H", "2a", 0.3214, 0.2788, 0.4187], ["H", "2a", 0.3147, 0.7613, 0.6528], ["H", "2a", 0.3803, 0.043, 0.3502], ["H", "2a", 0.3664, 0.7344, 0.949], ["H", "2a", 0.3967, 0.0206, 0.9308], ["H", "2a", 0.4351, 0.9345, 0.1393], ["H", "2a", 0.5123, 0.3283, 0.5401], ["H", "2a", 0.5148, 0.6736, 0.2783], ["O", "2a", 0.3436, 0.5131, 0.4663], ["N", "2a", 0.0728, 0.8289, 0.9876], ["N", "2a", 0.2533, 0.344, 0.9413], ["N", "2a", 0.4812, 0.9301, 0.763]], "relaxed_in": "r²SCAN+rVV10", "before_relaxation": {"source": "a measured one from the Crystallography Open Database", "space_group": "P2_1", "cell": {"a": 6.395, "b": 8.722, "c": 11.087, "beta": 92.34}, "sites": [["C", "2a", 0.0602, 0, 0.3257], ["C", "2a", 0.081, 0.3941, 0.8567], ["C", "2a", 0.1092, 0.3031, 0.0338], ["C", "2a", 0.1111, 0.4483, 0.74], ["C", "2a", 0.1204, 0.8914, 0.0997], ["C", "2a", 0.2407, 0.556, 0.3578], ["C", "2a", 0.2601, 0.9981, 0.2796], ["C", "2a", 0.2627, 0.8042, 0.9001], ["C", "2a", 0.294, 0.9428, 0.1658], ["C", "2a", 0.3328, 0.9533, 0.8461], ["C", "2a", 0.3985, 0.5739, 0.2624], ["C", "2a", 0.3995, 0.8788, 0.6409], ["C", "2a", 0.4345, 0.3652, 0.4502], ["H", "2a", 0.0431, 0.0374, 0.4032], ["H", "2a", 0.1355, 0.4822, 0.3307], ["H", "2a", 0.1653, 0.2624, 0.1056], ["H", "2a", 0.1712, 0.6534, 0.3696], ["H", "2a", 0.2116, 0.7364, 0.8361], ["H", "2a", 0.2126, 0.005, 0.8085], ["H", "2a", 0.2434, 0.4491, 0.7081], ["H", "2a", 0.2935, 0.9511, 0.6122], ["H", "2a", 0.3282, 0.6055, 0.1873], ["H", "2a", 0.3318, 0.2898, 0.4226], ["H", "2a", 0.3328, 0.7801, 0.6511], ["H", "2a", 0.3726, 0.0351, 0.3268], ["H", "2a", 0.3811, 0.7548, 0.9416], ["H", "2a", 0.3898, 0.0189, 0.9099], ["H", "2a", 0.4271, 0.9401, 0.1351], ["H", "2a", 0.4974, 0.3296, 0.5262], ["H", "2a", 0.498, 0.6532, 0.2865], ["O", "2a", 0.3334, 0.5067, 0.4686], ["N", "2a", 0.0976, 0.8295, 0.985], ["N", "2a", 0.2248, 0.3392, 0.9432], ["N", "2a", 0.4905, 0.9307, 0.7563]]}}, "values": {"formation_energy_eV_per_atom": -0.105, "energy_above_hull_meV_per_atom": 177, "cohesive_energy_eV_per_atom": 4.73, "band_gap_eV": 3.72, "gap_is_direct": false, "least_direct_gap_eV": 3.79, "density_g_per_cm3": 1.33, "volume_Å3_per_atom": 8.52, "magnetic_order": "none", "covalent_groups_of_non_metals_per_formula_unit": {"C13H17N3O": 1}, "dimensions_of_bonding": 0, "is_polar": true, "nearest_neighbours_Å": {"C–H": 1.08, "C–N": 1.31, "C–O": 1.42}, "neighbours": {"C1, C4, C7 and C9": "1 H at 1.08 Å and 2 C at 1.39 to 1.41 Å (C–C–C 116 to 122°)", "C2 and C5": "1 N at 1.38 Å and 2 C at 1.39 to 1.41 Å", "C3": "1 H at 1.08 Å and 2 N at 1.31 and 1.37 Å (N–C–N 114°)", "C6 and C13": "2 H at 1.09 to 1.10 Å (109° apart), 1 O at 1.42 Å and 1 C at 1.51 Å (O–C–C 111°)", "C8, C10, C11 and C12": "2 H at 1.09 to 1.11 Å (107 to 108° apart), 1 N at 1.45 to 1.46 Å and 1 C at 1.51 to 1.52 Å (N–C–C 110 to 112°)", "H1, H2, H3, H4, H5, H6, H7, H8, H9, H10, H11, H12, H13, H14, H15, H16 and H17": "1 C at 1.08 to 1.11 Å", "O": "2 C at 1.42 Å (109° apart)", "N1": "3 C (1 at 1.37, 1 at 1.38 and 1 at 1.45 Å)", "N2": "2 C at 1.31 and 1.38 Å (105° apart)", "N3": "3 C (1 at 1.45 and 2 at 1.46 Å)"}, "lowest_mixture_of_other_formulas": [{"formula": "C", "share_of_atoms": 0.338}, {"formula": "NH3", "space_group": "P2_13", "share_of_atoms": 0.235, "formation_energy_eV_per_atom": -0.365, "structure_is_from": "the Materials Project"}, {"formula": "CH4", "space_group": "I-43m", "share_of_atoms": 0.221, "formation_energy_eV_per_atom": -0.258, "structure_is_from": "the Materials Project"}, {"formula": "NH3·H2O", "space_group": "Pbca", "share_of_atoms": 0.206, "formation_energy_eV_per_atom": -0.675}], "energy_above_that_mixture_meV_per_atom": 177}, "measured": ["Measured at an unlisted temperature: a = 6.395 Å, b = 8.722 Å, c = 11.087 Å and β = 92.34° (Acta Crystallographica E, 2004; COD 2203943). The relaxed volume is 6.2% smaller. In the measured cell, the relaxed fractional coordinates put every atom but H within 0.20 Å of its measured place, and every H within 0.36 Å. A measured place of H is often rough, above all where it was found with X-rays, which hardly see H and put it too near the atom that it is bonded to."], "notes_on_the_results": {"notes": ["DFT reaches this structure both by itself and after a learned potential has taken the relaxation's first steps. No distortion of lower symmetry was looked for, except any that an order of spins or orbitals brings, so the crystal may be unstable against one.", "Its volume ends 6% smaller than in the measured structure from which it began. The calculation leaves out thermal and zero-point expansion.", "The strongest bonds, judged by their lengths, form separate C₁₃H₁₇ON₃ groups, and the shortest contact between those is H–H at 2.18 Å. Between atoms other than H it is C–O at 3.26 Å.", "No moments survive from a start with parallel spins.", "The band gap is indirect, from the zone-boundary point k = (0.5, 0.5, 0) to the zone-boundary point k = (0.5, 0, −0.5). The least direct gap lies at the zone-boundary point k = (0.5, 0, −0.5). Here k is in the reciprocal axes of the conventional cell."]}, "run_times": {"relaxation_and_ground_state": ["The learned potential PET-MAD, first guess at the structure, which DFT may not use (68 atoms): 58 s on 4 vCPUs (AMD EPYC).", "r²SCAN+rVV10 single point, 2 runs (68 atoms, spin-polarised): 12 s (16 k-points) and 29 s (18 k-points) on 16 vCPUs (AMD EPYC).", "r²SCAN+rVV10 relaxation, 3 runs (68 atoms): from 15 s (72 k-points, 2 steps) to 48 s (12 k-points, 15 steps) on 16 vCPUs, summing to 92 s.", "r²SCAN+rVV10 single point with band energies, 2 runs (68 atoms, 24 k-points): 20 s (bands at 40 k-points) and 56 s (bands at 70 k-points) on 16 vCPUs.", "Together these used 60 vCPU-minutes."]}}